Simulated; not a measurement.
{"material": "amorphous C₄₀Si₃₁H₂₉ at 1.736 g/cm³", "family": "covalent amorphous films", "design": {"base": "C", "second": "H", "second_percent": 29, "third": "Si", "third_percent": 31, "fourth": null, "fourth_percent": 0, "packing": 73}, "nominal_atomic_percent": {"C": 40.0, "H": 29.0, "Si": 31.0}, "method": "One cell of this glass, which learned potentials quenched from the melt and DFT then relaxed. One cell's values scatter about the glass's. Springs hindered gas molecules from forming while it was hot, and where there is Si they also hinder any O from bonding to C or H. The density is an input. So fast a quench leaves far more dangling bonds than a real film has, and the composition may really crystallise or unmix. VASP then calculated the cells in r²SCAN+rVV10 at one k-point, without spin. A cell counts as relaxed if no force is over 0.15 eV/Å. A learned potential proposes how the ions follow a strain or a field, and directions in which it slides are pinned. That can leave one cell's modulus a fifth too high. The moduli are Voigt's averages, an upper bound. Neighbours are counted within 0.4 Å of the sum of their covalent radii but not across four-membered rings, and their means are over the atoms other than hydrogen. The mean bond length averages each kind of bond's median, and leaves out bonds to hydrogen. The formation energy is from the elements' crystals and molecules, whose runs had their own cutoff and k-meshes, with no correction. The electrons' responses are plain r²SCAN's. The spectrum is of independent electrons on a finer mesh, with the empty bands raised by HSE06's shift. The index is at 633 nm, from ε∞ in a finite field, with that spectrum's dispersion. A defect's absorption can pull a cell's index below √ε∞.", "check_against_measurements": {"summary": "Against measurements on deposited films, at their measured densities, this method's mean error, and its root-mean-square error in a change, were: Young's modulus 15% high and 31% (9 cases, and 4 with no value); index 31% high and 76% (10 cases, and 7 with no value); dielectric constant κ 4% low and 23% (13 cases, and 1 with no value). Over amorphous materials of all sorts, they were 1% high and 2% for 50 bond lengths, and 1% high and 13% for 53 coordination numbers. The index did no better than predicting no change. No formation energy or thermal conductivity was compared.", "properties": {"Young's modulus": {"bar": "missed, with an error in a change of 31%, against a bar of 22% and 143% for predicting no change", "least_change_taken_as_resolved": "37%"}, "dielectric constant κ": {"bar": "missed, with an error in a change of 23%, against a bar of 15% and 40% for predicting no change", "least_change_taken_as_resolved": "27%"}, "mean bond length": {"bar": "missed, with an error in a change of 2.7% among films, against a bar of 2% and 22% for predicting no change", "least_change_taken_as_resolved": "4%"}, "mean coordination number": {"bar": "missed, with an error in a change of 13% (15% among films), against a bar of 10% and 69% for predicting no change", "least_change_taken_as_resolved": "17%"}}, "failed": {"refractive index": "an error in a change of 76%, against a bar of 3.5% and 18% for predicting no change"}}, "atoms_in_the_cell": {"C": 50, "H": 36, "Si": 39}, "density_g_per_cm3": 1.736, "youngs_modulus_gpa": 82.866, "mean_coordination": 3.91, "mean_bond_length_angstrom": 1.879, "formation_energy_ev_per_atom": 0.097, "pressure_gpa": -1.233, "bulk_modulus_gpa": 43.577, "shear_modulus_gpa": 35.022, "hse06_gap_between_levels_at_gamma_ev": 0.896, "failures": ["It gave no response to a field. Its Born charges missed their sum rule by over 0.1 e an atom, as a stalled run's can, and it is left out."], "structure_from_the_learned_potential": {"cubic_cell_side_angstrom": 11.833, "positions_angstrom": {"C": [[3.459, 1.911, 11.105], [8.448, 1.031, 8.338], [5.536, 0.721, 6.142], [3.63, 4.515, 0.303], [2.242, 5.268, 4.965], [5.618, 5.538, 10.361], [11.556, 9.66, 10.875], [7.718, 0.527, 3.504], [4.77, 11.23, 5.829], [5.589, 3.978, 10.079], [10.359, 0.597, 11.126], [1.019, 3.642, 11.658], [11.103, 9.38, 9.562], [10.689, 5.691, 8.521], [11.704, 5.333, 9.361], [1.596, 0.053, 9.683], [3.719, 2.055, 8.11], [3.014, 4.829, 9.368], [7.746, 2.688, 5.578], [7.634, 4.668, 8.058], [1.249, 7.464, 0.723], [0.864, 0.087, 4.01], [8.756, 3.161, 4.443], [10.944, 10.205, 1.656], [9.84, 3.586, 11.474], [2.35, 10.089, 7.203], [3.67, 11.139, 4.664], [9.964, 0.735, 5.362], [1.192, 3.834, 7.306], [4.655, 11.483, 8.951], [1.969, 3.235, 2.629], [0.706, 2.165, 0.158], [7.087, 1.709, 8.714], [2.327, 8.992, 10.048], [2.576, 1.845, 2.426], [10.051, 3.218, 7.107], [1.334, 6.977, 7.399], [5.091, 3.94, 6.771], [11.772, 2.977, 4.785], [11.742, 9.797, 8.344], [8.953, 3.348, 10.185], [10.798, 1.513, 2.352], [1.383, 6.288, 1.718], [10.081, 7.421, 0.771], [2.965, 2.298, 5.224], [11.375, 2.416, 9.46], [0.716, 1.07, 6.991], [11.07, 5.538, 5.518], [3.564, 8.068, 5.318], [1.684, 11.322, 0.827]], "H": [[10.103, 6.729, 11.759], [4.532, 4.69, 6.199], [3.834, 7.818, 4.287], [9.79, 11.488, 5.416], [5.651, 2.173, 3.926], [11.158, 9.532, 7.462], [11.133, 6.105, 4.584], [7.048, 5.289, 5.448], [2.047, 6.574, 2.541], [4.176, 10.721, 3.784], [5.924, 6.111, 9.486], [7.238, 0.623, 2.527], [4.48, 8.064, 5.911], [1.387, 9.281, 4.667], [0.882, 10.942, 4.493], [3.376, 9.245, 9.84], [2.33, 10.696, 1.456], [10.21, 8.764, 9.45], [10.479, 7.881, 6.769], [8.284, 3.824, 3.713], [5.856, 2.639, 0.751], [11.223, 4.215, 2.427], [6.308, 5.782, 11.173], [5.555, 10.534, 5.512], [7.878, 11.298, 3.703], [4.892, 9.145, 7.683], [8.885, 10.122, 11.571], [0.422, 6.109, 2.204], [8.396, 11.771, 8.338], [9.465, 4.331, 0.34], [7.313, 5.674, 8.333], [4.334, 4.117, 3.597], [10.135, 6.823, 1.685], [9.122, 7.939, 0.776], [10.137, 9.952, 2.358], [5.25, 10.915, 9.668]], "Si": [[2.636, 0.848, 4.032], [9.364, 4.366, 8.456], [2.409, 7.602, 11.264], [3.826, 5.817, 10.83], [4.829, 3.14, 11.646], [11.555, 8.574, 0.67], [0.289, 1.162, 10.471], [2.622, 9.705, 5.37], [4.466, 2.255, 6.247], [2.008, 4.523, 1.224], [1.432, 10.48, 10.918], [11.778, 1.15, 5.274], [2.165, 2.294, 6.925], [1.078, 11.327, 7.969], [2.254, 1.258, 0.746], [0.149, 11.686, 2.241], [8.991, 1.754, 6.68], [5.645, 0.952, 8.041], [9.36, 1.454, 3.714], [11.224, 6.626, 6.992], [10.223, 3.874, 5.386], [1.508, 5.297, 8.437], [3.334, 0.871, 9.568], [7.212, 3.356, 9.453], [2.608, 3.617, 10.779], [10.22, 10.732, 11.782], [11.674, 2.632, 7.746], [6.92, 4.177, 6.439], [6.637, 1.442, 4.78], [2.965, 3.855, 4.093], [0.786, 4.426, 5.605], [9.64, 1.662, 9.708], [1.583, 8.717, 8.26], [2.402, 6.723, 5.854], [4.381, 3.794, 8.568], [0.08, 2.999, 2.968], [10.65, 1.981, 0.56], [4.163, 10.428, 7.498], [11.436, 3.969, 10.573]]}}, "structure_relaxed_by_dft": {"cubic_cell_side_angstrom": 11.833, "positions_angstrom": {"C": [[3.44, 1.92, 11.107], [8.469, 1.013, 8.33], [5.574, 0.69, 6.154], [3.635, 4.523, 0.294], [2.264, 5.26, 4.958], [5.641, 5.527, 10.351], [11.557, 9.674, 10.872], [7.731, 0.509, 3.497], [4.784, 11.206, 5.833], [5.572, 3.964, 10.078], [10.373, 0.609, 11.129], [1.023, 3.676, 11.654], [11.083, 9.412, 9.565], [10.672, 5.715, 8.498], [11.673, 5.363, 9.362], [1.586, 0.063, 9.681], [3.66, 2.067, 8.117], [3.023, 4.862, 9.353], [7.734, 2.689, 5.559], [7.625, 4.647, 8.058], [1.222, 7.448, 0.696], [0.87, 0.053, 4.052], [8.755, 3.158, 4.426], [10.954, 10.207, 1.666], [9.837, 3.599, 11.487], [2.332, 10.1, 7.174], [3.697, 11.131, 4.658], [9.967, 0.739, 5.373], [1.181, 3.854, 7.314], [4.634, 11.498, 8.965], [1.958, 3.24, 2.625], [0.707, 2.187, 0.173], [7.113, 1.672, 8.793], [2.31, 8.985, 10.024], [2.649, 1.819, 2.432], [10.043, 3.228, 7.1], [1.318, 7.003, 7.388], [5.087, 3.916, 6.774], [11.776, 2.966, 4.787], [11.709, 9.827, 8.344], [8.967, 3.371, 10.173], [10.817, 1.49, 2.361], [1.348, 6.299, 1.725], [10.048, 7.43, 0.719], [2.973, 2.285, 5.235], [11.388, 2.444, 9.465], [0.706, 1.086, 7.004], [11.083, 5.538, 5.492], [3.613, 8.059, 5.39], [1.689, 11.331, 0.827]], "H": [[10.084, 6.748, 11.695], [4.542, 4.661, 6.177], [3.949, 7.794, 4.378], [9.79, 11.491, 5.446], [5.622, 2.11, 3.889], [11.107, 9.577, 7.466], [11.173, 6.077, 4.539], [7.025, 5.3, 5.453], [1.968, 6.618, 2.575], [4.214, 10.741, 3.765], [5.949, 6.092, 9.467], [7.247, 0.596, 2.518], [4.494, 8.092, 6.036], [1.435, 9.235, 4.591], [0.829, 10.918, 4.564], [3.36, 9.242, 9.818], [2.362, 10.728, 1.462], [10.166, 8.819, 9.462], [10.505, 7.921, 6.737], [8.278, 3.812, 3.687], [5.865, 2.632, 0.754], [11.159, 4.184, 2.428], [6.336, 5.762, 11.166], [5.565, 10.49, 5.539], [7.889, 11.28, 3.71], [4.864, 9.151, 7.755], [8.89, 10.125, 11.581], [0.368, 6.086, 2.178], [8.443, 11.746, 8.349], [9.45, 4.356, 0.341], [7.306, 5.662, 8.317], [4.382, 4.078, 3.597], [10.088, 6.814, 1.625], [9.09, 7.954, 0.714], [10.148, 9.962, 2.374], [5.185, 10.897, 9.696]], "Si": [[2.637, 0.841, 4.019], [9.362, 4.367, 8.444], [2.39, 7.585, 11.237], [3.852, 5.806, 10.821], [4.818, 3.132, 11.658], [11.523, 8.586, 0.666], [0.298, 1.185, 10.478], [2.642, 9.69, 5.344], [4.47, 2.22, 6.275], [2.023, 4.531, 1.239], [1.439, 10.491, 10.921], [11.781, 1.144, 5.28], [2.15, 2.319, 6.923], [1.077, 11.348, 7.964], [2.27, 1.292, 0.766], [0.189, 11.692, 2.261], [8.983, 1.757, 6.67], [5.7, 0.916, 8.061], [9.371, 1.44, 3.712], [11.233, 6.646, 6.956], [10.228, 3.871, 5.367], [1.498, 5.319, 8.435], [3.319, 0.888, 9.573], [7.209, 3.353, 9.462], [2.608, 3.624, 10.771], [10.223, 10.753, 11.798], [11.66, 2.653, 7.743], [6.914, 4.17, 6.431], [6.631, 1.428, 4.762], [2.994, 3.827, 4.065], [0.796, 4.417, 5.597], [9.649, 1.673, 9.707], [1.561, 8.74, 8.238], [2.439, 6.706, 5.876], [4.367, 3.786, 8.557], [0.094, 2.996, 2.961], [10.664, 2.006, 0.577], [4.143, 10.436, 7.509], [11.429, 3.988, 10.582]]}}, "run_times": ["melt and quenches on learned NEPs in LAMMPS, and an anneal on PET-MAD-S 1.6, 6 runs (123 to 125 atoms): 6,672 to 6,841 s each on 4 vCPUs (AMD EPYC).", "r²SCAN+rVV10 relaxation in VASP, 6 runs (123 to 125 atoms): 495 to 2,751 s each on 16 vCPUs (AMD EPYC, Intel Xeon).", "r²SCAN response to a field in VASP, 2 runs (123 to 125 atoms): 1,562 to 3,911 s each on 16 vCPUs (AMD EPYC).", "r²SCAN response to a field in VASP (again, by damped steps, as the Born charges had missed their sum rule), with no result: 8,388 s on 16 vCPUs (AMD EPYC).", "r²SCAN+rVV10 elastic constants in VASP, 6 runs (123 to 125 atoms): 1,170 to 3,587 s each on 16 vCPUs (AMD EPYC, Intel Xeon).", "HSE06 levels in VASP, 4 runs (123 to 125 atoms): 92 to 792 s each on 16 vCPUs (AMD EPYC).", "r²SCAN optical spectrum in VASP, 4 runs (123 to 125 atoms): 449 to 605 s each on 16 vCPUs (AMD EPYC, Intel Xeon).", "r²SCAN response to a field in VASP (again, by damped steps, as the Born charges had missed their sum rule) (123 atoms): 4,349 s on 16 vCPUs (AMD EPYC).", "r²SCAN+rVV10 force constants in VASP (123 atoms): 788 s on 16 vCPUs (AMD EPYC).", "r²SCAN response to a field in VASP, with no result, 2 runs: 75 to 135 s each on 16 vCPUs (AMD EPYC, Intel Xeon)."]}